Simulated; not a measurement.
{"formula": "MgH2Cl2", "space_group": "C2/m", "property": "effective masses", "method": {"name": "r²SCAN+rVV10 without spin–orbit coupling or phonons, as the bare bands' conductivity masses, averaged over each edge's carriers at 300 K", "program": "The DFT code and BoltzTraP2 26.3.1", "known_error": "We have no test on bands as narrow as its holes', whose masses depend strongly on the functional, and whose real carriers often hop as small polarons, while in our tests the electrons' masses of 12 semiconductors were 8% off HSE06's."}, "notes": ["A carrier's mass is the harmonic mean over directions.", "The distance to the next band is the least at one k-point, among the states within 0.1 eV of the edge.", "Coordinates of k are in the reciprocal axes of the conventional cell.", "The remaining notes are on the crystal's structure and ground state.", "The gap in r²SCAN+rVV10 is typically 20 to 30% too narrow, by our tests."], "values": {"electron_mass_mₑ": 0.48, "electron_masses_by_direction_mₑ": {"at 2° from c": 0.9, "across that direction": 0.39}, "electron_mass_within_layers_mₑ": 0.39, "electron_density_of_states_mass_mₑ": 0.5, "effective_density_of_conduction_states_at_300_K_per_cm3": 9e+18, "conduction_bottom_at": "zone-boundary point k = (0, 0, 0.5)", "distance_to_the_next_conduction_band_eV": 0.97, "hole_mass_mₑ": 4.1, "hole_masses_by_direction_mₑ": {"at 16° from the normal to the bc plane": 3.8, "along b": 3.8, "at 16° from c": 4.7}, "hole_mass_within_layers_mₑ": 3.8, "hole_density_of_states_mass_mₑ": 13, "effective_density_of_valence_states_at_300_K_per_cm3": 1.2e+21, "valence_top_at": "zone-boundary point k = (0, 0, 0.5)", "distance_to_the_next_valence_band_eV": 0.0}, "structure": {"cell": {"a": 6.267, "b": 3.621, "c": 8.261, "beta": 90.77}, "sites": [["Mg", "2a", 0, 0, 0], ["H", "4i", 0.056, 0, 0.5156], ["Cl", "4i", 0.3305, 0, 0.8341]], "relaxed_in": "r²SCAN+rVV10", "starting_structure": "a calculated one from the Alexandria database"}, "ground_state": {"method": "r²SCAN+rVV10", "program": "dft", "energy_above_hull_meV_per_atom": 8, "magnetic_order": "none"}, "notes_on_the_results": {"notes": ["Two bands meet at the valence top, to within 5 meV."]}, "run_times": {"this_property": ["r²SCAN+rVV10 single point with band energies, 3 runs (5 atoms, 120 k-points): from 5 s (bands at 164 k-points) to 8 s (bands at 286 k-points) on 4 vCPUs (AMD EPYC), summing to 18 s.", "r²SCAN+rVV10 single point with band energies, 2 runs (5 atoms, 120 k-points, bands at 320 k-points): 3 to 7 s each on 16 vCPUs.", "BoltzTraP2, band interpolation and Boltzmann transport (5 atoms, 6 bands, 678 irreducible k-points): 11 s on 4 vCPUs (Intel Xeon).", "Together these used 4.6 vCPU-minutes."]}}